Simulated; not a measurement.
{"formula": "Ag2SnTeS2", "space_group": "Imm2", "property": "point defect", "of": {"defect": "Te vacancy"}, "method": {"name": "HSE06 supercell at one k-point, with the atoms held where r²SCAN+rVV10 left them after a search in PBEsol, and corrected for its size", "program": "VASP 6.6.1, with our DFT code for the band gap and the permittivities, and pydefect 0.10.1 for the correction", "known_error": "Seven anion vacancies' levels were 0.5 eV from measured ones on average."}, "notes": ["Charges from +2 to −2 were calculated, in a supercell of 48 atoms whose images lie 10.5 Å apart. There, at one mean-value k-point, away from Γ, VASP relaxed twelve defect structures with PBEsol, and then, with r²SCAN+rVV10, the best at each charge that the defect held. A relaxation stops, often at its first step in the second functional, once it is predicted to gain under 4 meV more in the first or 8 meV in the second, and that gain is counted. One that runs out of steps may have up to 50 meV left. The size correction (after Kumagai and Oba) uses a static permittivity of 10.4 to 12.3 by axis, from our DFT code's perturbation theory with r²SCAN. That functional gives this crystal a direct gap of only 0.37 eV, so the permittivity is a rough one, from a coarse k-mesh that avoids the points of high symmetry.", "VASP then ran HSE06 on three of the defect's structures and on the perfect cell, with the atoms held. Those are the states that were stable in r²SCAN or might become so, and the hybrid hasn't tested any other charge. The valence-band top is the perfect cell's highest level, moved by r²SCAN's step from its k-point to the true top, and the gap of 0.9 eV is HSE06's by our DFT code. These values leave out spin–orbit coupling, which hardly changes the ground state's gap.", "The remaining notes are on the crystal's structure and ground state.", "r²SCAN+rVV10 puts Cu's and Ag's filled d levels too high, so such a compound's gap is typically 0.6 to 1.1 eV too narrow, and can close."], "values": {"host_band_gap_eV": 0.94}, "structure": {"cell": {"a": 4.295, "b": 12.346, "c": 6.053}, "sites": [["Ag", "4d", 0, 0.3155, 0], ["Sn", "2a", 0, 0, 0.0825], ["Te", "2b", 0, 0.5, 0.284], ["S", "4d", 0, 0.1661, 0.286]], "relaxed_in": "r²SCAN+rVV10", "starting_structure": "a calculated one, made by putting other elements into a structure from the Materials Project or the Crystallography Open Database and relaxing it with the learned potential PET-OMat"}, "ground_state": {"method": "r²SCAN+rVV10", "program": "our DFT code", "energy_above_hull_meV_per_atom": 67, "magnetic_order": "none"}, "notes_on_the_results": {"notes": ["As the Fermi level rises through the gap, the defect's charge goes from 0 to −1. (0/−1) lies 0.80 eV above the valence-band top and 0.14 eV below the conduction-band bottom. No positive state was found to be stable in the gap.", "Counting from the valence-band top, the study from r²SCAN+rVV10's energies, in the same gap, has (0/−1) at 0.76 eV.", "At a charge of 0, its 2 nearest Sn (at first 2.81 Å away) move about 0.35 Å inwards, and its 2 nearest Ag (at first 2.85 Å away) move about 0.45 Å outwards. At a charge of −1, with one unpaired electron and 56% of the atoms' spin on two Sn and two Te, its 2 nearest Sn (at first 2.81 Å away) move about 0.45 Å inwards, and its 2 nearest Ag (at first 2.85 Å away) move about 0.45 Å outwards."]}, "run_times": {"this_property": ["Our DFT code, r²SCAN single point, 2 runs (6 atoms): 9 s (72 k-points) and 19 s (243 k-points) on 4 vCPUs.", "Our DFT code, r²SCAN single point with band energies, 5 runs (6 atoms, 135 k-points): from 8 s (bands at 8 k-points) to 14 s (bands at 5 k-points) on 4 vCPUs, summing to 51 s.", "Our DFT code, HSE06 single point with band energies (6 atoms, 135 k-points, bands at 4 k-points): 50 s on 16 vCPUs (AMD EPYC).", "Our DFT code, HSE06 single point (6 atoms, 135 k-points): 38 s on 16 vCPUs (AMD EPYC).", "Our DFT code, r²SCAN DFPT permittivity and Born charges with their ground state (6 atoms, 48 k-points): 2.9 min on 4 vCPUs (Intel Xeon 6975P-C).", "Our DFT code, r²SCAN DFPT Γ-point phonons with their ground state (6 atoms, 48 k-points): 12 min on 4 vCPUs (Intel Xeon Platinum 8488C).", "pydefect, finite-size charge corrections, 13 runs: 2 to 3 s each on 4 vCPUs, summing to 30 s.", "Its runs, timed or not, include those on the perfect crystal, and the semilocal search for the defect's structures."]}}